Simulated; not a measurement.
{"formula": "Na2CeCl5", "space_group": "Cmcm", "property": "electric field gradients and quadrupole couplings", "method": {"name": "r²SCAN+U (U = 1 eV on Ce)", "program": "dft", "known_error": "In our tests on 74 crystals, none a known magnet or with a U, 83 quadrupole couplings lay typically 10% from the measured ones, but small ones can be far off, and in four salts with nearly degenerate d orbitals Fe's Mössbauer splittings were mostly 1.6 to 3 times too large."}, "notes": ["The gradients are for atoms at rest. Vzz is the tensor's principal value of largest size. A coupling is the size of eQVzz/h, for the isotope's tabulated quadrupole moment Q (Stone, IAEA, INDC(NDS)-0833, 2021). A site's number counts its element's sites in the structure's order.", "Spin–orbit coupling is left out, which can move the gradients at and beside Ce. In our tests it moved some heavy elements' by next to nothing, and Bi's in Bi₂Se₃ by over half.", "The gradients are those of the magnetic state, whose order, uneven filling of the orbitals or slight distortion can give a site a gradient or an asymmetry that the structure's symmetry forbids. Where it makes a site's atoms differ, the largest is given. An NQR line leaves out the hyperfine field of that order, which would split it.", "The remaining notes are on the crystal's structure and ground state.", "In our tests on UO₂, CeO₂ and CeF₃, the gap in r²SCAN+U was about 1 to 3 eV too narrow (against the measured gaps in Chen and Kaltsoyannis, J. Phys. Chem. C 126, 11426, 2022; Lukens et al., Chemical Science, 2023; and Itoh et al., Journal of Luminescence, 2009).", "r²SCAN+U can choose the wrong magnetic order, or give one to a crystal that really has none."], "caution": "The crystal's structure or ground state is in some doubt; see the notes after the results.", "values": {"sites": {"Na": {"Vzz_1e21_V_per_m2": 0.155, "asymmetry": 0.4, "isotope": "23Na", "quadrupole_coupling_size_MHz": 0.389, "highest_NQR_line_MHz": 0.2}, "Ce": {"Vzz_1e21_V_per_m2": null}, "Cl1": {"Vzz_1e21_V_per_m2": 4.61, "asymmetry": 0.14, "Vzz_axis": "along a", "isotope": "35Cl", "quadrupole_coupling_size_MHz": 9.11, "highest_NQR_line_MHz": 4.57}, "Cl2": {"Vzz_1e21_V_per_m2": 3.16, "asymmetry": 0.16, "Vzz_axis": "towards a neighbouring Ce", "isotope": "35Cl", "quadrupole_coupling_size_MHz": 6.24, "highest_NQR_line_MHz": 3.13}, "Cl3": {"Vzz_1e21_V_per_m2": -2.08, "asymmetry": 0.73, "Vzz_axis": "at 80° to its shortest bond (to Ce)", "isotope": "35Cl", "quadrupole_coupling_size_MHz": 4.1, "highest_NQR_line_MHz": 2.23}}}, "structure": {"cell": {"a": 5.451, "b": 13.511, "c": 13.821}, "sites": [["Na", "8f", 0, 0.1457, 0.0522], ["Ce", "4c", 0, 0.8061, 0.25], ["Cl", "4c", 0, 0.251, 0.25], ["Cl", "8f", 0, 0.0447, 0.6206], ["Cl", "8f", 0, 0.3102, 0.5818]], "relaxed_in": "r²SCAN+U (U = 1 eV on Ce)", "starting_structure": "a calculated one from the Alexandria database"}, "ground_state": {"method": "r²SCAN+U", "program": "dft", "energy_above_hull_meV_per_atom": 68, "magnetic_order": "ferromagnetic", "kind_of_order_is_decided_in_this_method": false}, "notes_on_the_results": {"notes": ["In 10²¹ V/m², Vzz comes out as +10.8 (asymmetry 0.69) at Ce. That isn't given as a value, since the f shell may be partly filled, and this calculation can't be relied on for which of its orbitals are filled.", "By Löwdin's projections, Cl1's p orbital along the axis of Vzz holds 1.75 electrons, and the two across it 1.88 each on average; Cl2's p orbital along the axis of Vzz holds 1.80 electrons, and the two across it 1.89 each on average; Cl3's p orbital along the axis of Vzz holds 1.91 electrons, and the two across it 1.86 each on average. These counts move charge from anions to cations, so they compare only between sites with like neighbours, and to about 0.03 electron. In our tests an imbalance of under 0.2 electron followed the gradient poorly.", "The remaining notes are on the crystal's structure and ground state.", "Another structure of this formula, one built by analogy with a form of Na₂SmCl₅, in space group Pnma, lies 31 meV per atom below the crystal.", "The magnetic order is undecided, since the lowest states are too close to rank with confidence.", "The electrons with a U may settle in several states, and this is the lowest that a search found in this cell."]}, "run_times": {"this_property": ["r²SCAN+U single point with electric field gradients (16 atoms, 80 k-points, spin-polarised): 70 s on 16 vCPUs (Intel Xeon).", "r²SCAN+U single point (16 atoms, 80 k-points, spin-polarised): 1.7 min on 16 vCPUs (Intel Xeon).", "Together these used 46 vCPU-minutes."]}}